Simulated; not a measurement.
{"subject": "Segregation of As in place of Si to the coincidence interface of Si-terminated CoSi2(111) with Ti(0001)", "series": ["Guests in place of Si at the coincidence interface of Si-terminated CoSi2(111) with Ti(0001), in which the guest changes", "As in place of Si at the interfaces of CoSi2 (fluorite), in which the other material or the faces that meet changes"], "method": "Plane-wave PAW r²SCAN, at a cutoff of 510 eV, with no spin–orbit coupling, zero-point energy or entropy. The periodic cell has 153 sites and one guest for every 0.86 nm² of the interface, 9.9 Å from its images. Its size is fixed, and its second interface, whose atoms are held, is 15.2 Å away across the CoSi2. The learned potential PET-MAD proposed forms at the interface from 46 starts. r²SCAN relaxed 8 of those forms, mostly the likeliest to be lowest. The perfect crystal, in a cell of 96 sites, was searched likewise. Throughout, the perfect crystal included, the guest replaces one Si atom. It may prefer another sort of site, which isn't compared here. A guest beside a vacancy wasn't tried, and a large one may lie lower there. Nor was it tried on the sites of the Ti or inside that, where it may lie lower. Relaxations ran to 0.015 eV/Å, looser than the program's default, on 4 k-points with a Gaussian smearing of 0.25 eV. Each energy is a single point on 30 k-points, at a smearing of 0.15 eV, with a search for lower electronic states, extrapolated to no smearing. In those the program solves a few k-points and interpolates to the rest, which isn't its default, and the search's trials take a coarser mesh. The other cells' meshes are about as dense. The other methods are such single points on r²SCAN's lowest structures, scaled to their own volume of CoSi2: PBEsol (390 eV, lengths × 0.9993) and RPBE (390 eV, lengths × 1.0144). Neighbours are an element's atoms up to 1.25 times as far as its nearest. A Bader charge is left out where the program warned that the basins are ill-defined. A segregation energy is a form's energy less that of the guest's lowest form in the perfect crystal, so a negative one means that the interface binds it. Whether the guest would dissolve or precipitate isn't tested.", "known_errors": "In our tests on 6 cases at interfaces, twice the area moved the lowest segregation energy by 0.04 eV on average (8% of the mean size, and at most 0.11 eV), and the change in the work of separation by 0.07 eV on average (8% of the mean size, and at most 0.18 eV). Harder searches on other potentials found a form over 0.05 eV lower, in the bulk or at the interface, in none of 20 random cases, and on the faces in 4 of 20. None of those tests had a compound wire or SiO2. ", "lab_check": "Too few measurements could be compared to pass or fail our segregation energies at interfaces. Against the only one, a loosely measured enthalpy at Al's interface with Al₂O₃, r²SCAN bound the guest too weakly, by 57% of the measured size.", "clean_interface": {"method": "r²SCAN", "surface_cells_of_wire_and_partner": [7, 12], "angle_between_their_shortest_lattice_vectors_deg": 10.9, "wire_strain_percent": 0, "partner_principal_strains_percent": [-2.2, -2.2], "wire_thickness_A": 15.2, "partner_thickness_A": 9.3, "wire_atoms_in_a_full_layer": 21, "wire_atoms_added_at_the_interface": 0, "wires_outer_layers": [{"atoms": 21, "spacing_from_the_partners_first_layer_A": 2.54}], "pairs_across_the_interface": {"Co-Ti": {"shortest_A": 2.64, "within_3.43_A": {"pairs_per_nm2": 22.2, "mean_A": 2.83}}, "Si-Ti": {"shortest_A": 2.46, "within_3.25_A": {"pairs_per_nm2": 37.4, "mean_A": 2.69}}}, "a_layer_of_the_wire": "It has 3 planes, over which its values are means. The outermost plane is 1.81 Å from the partner's first layer.", "work_of_separation_J_m2": 4.07, "work_of_parting_one_layer_within_the_wire_J_m2": 3.36, "partner": "Every layer of it has distorted, by 0.51 to 0.93 Å.", "doubts": ["Some of these results are doubtful; see the notes after them."], "found_by": "learned potentials' searches over translations and the number of the wire's formula units, with the lowest forms relaxed in r²SCAN. The orientation and termination were chosen, and the interface was kept sharp.", "notes_on_the_results": {"doubts": ["It has an electronic state 0.18 eV a cell below the one in which it was relaxed."]}}, "doubts": ["Some of these results are doubtful; see the notes after them."], "in_the_perfect_crystal": [{"form": "in place of Si", "r²SCAN": {"site_without_the_guest": {"neighbours": "4 Co at a mean 2.30 Å and 6 Si at a mean 2.66 Å", "Voronoi_volume_A3": 13.5}, "guest_to_neighbours_A": {"Co": [2.3, 2.3, 2.3, 2.31], "Si": [2.71, 2.71, 2.72, 2.72, 2.72, 2.72]}, "guest_Voronoi_volume_A3": 14.0, "largest_move_of_the_host_A": 0.06, "guest_Bader_charge_e": -0.2}}], "at_the_interface": [{"form": "in place of Si, 0.9 Å from the plane", "such_places_per_nm2": 3.5, "r²SCAN": {"site_without_the_guest": {"neighbours": "3 Co at a mean 2.27 Å, 4 Ti at a mean 2.69 Å and 3 Si at a mean 2.64 Å", "Voronoi_volume_A3": 13.2}, "guest_to_neighbours_A": {"Co": [2.29, 2.36, 2.36], "Ti": [2.58, 2.63, 2.64, 2.64], "Si": [2.73, 2.84, 2.93]}, "guest_Voronoi_volume_A3": 13.8, "largest_move_of_the_host_A": 0.59}}, {"form": "in place of Si, 0.9 Å from the plane", "such_places_per_nm2": 3.5, "r²SCAN": {"site_without_the_guest": {"neighbours": "3 Co at a mean 2.27 Å, 4 Ti at a mean 2.67 Å and 3 Si at a mean 2.66 Å", "Voronoi_volume_A3": 12.9}, "guest_off_that_site_A": 0.44, "guest_to_neighbours_A": {"Co": [2.3, 2.38, 2.46], "Ti": [2.5, 2.59, 2.59, 2.64], "Si": [2.76, 3.06, 3.12]}, "guest_Voronoi_volume_A3": 13.8, "largest_move_of_the_host_A": 0.6, "segregation_energy_eV": -0.67}}, {"form": "in place of Si, 0.8 Å from the plane (the tightest site)", "such_places_per_nm2": 1.17, "r²SCAN": {"site_without_the_guest": {"neighbours": "3 Co at a mean 2.28 Å, 4 Ti at a mean 2.64 Å and 3 Si at a mean 2.67 Å", "Voronoi_volume_A3": 12.6}, "guest_to_neighbours_A": {"Co": [2.33, 2.33, 2.33], "Ti": [2.56, 2.59, 2.59, 2.59], "Si": [2.87, 2.87, 2.87]}, "guest_Voronoi_volume_A3": 13.0, "largest_move_of_the_host_A": 0.1, "guest_Bader_charge_e": -0.95, "segregation_energy_eV": -0.13}}, {"form": "in place of Si, 2.4 Å from the plane", "such_places_per_nm2": 3.5, "r²SCAN": {"site_without_the_guest": {"neighbours": "4 Co at a mean 2.30 Å, 6 Si at a mean 2.67 Å and 1 Ti at a mean 2.76 Å", "Voronoi_volume_A3": 12.9}, "guest_to_neighbours_A": {"Co": [2.27, 2.31, 2.32, 2.33], "Si": [2.66, 2.67, 2.7, 2.79, 2.81, 2.91], "Ti": [2.75]}, "guest_Voronoi_volume_A3": 13.6, "largest_move_of_the_host_A": 0.59, "guest_Bader_charge_e": -0.28, "segregation_energy_eV": 0.09}}, {"form": "in place of Si, 2.4 Å from the plane (the roomiest site)", "such_places_per_nm2": 3.5, "r²SCAN": {"site_without_the_guest": {"neighbours": "4 Co at a mean 2.34 Å and 6 Si at a mean 2.60 Å", "Voronoi_volume_A3": 13.2}, "guest_to_neighbours_A": {"Co": [2.28, 2.32, 2.36, 2.42], "Si": [2.6, 2.63, 2.65, 2.7, 2.71, 2.78]}, "guest_Voronoi_volume_A3": 13.9, "largest_move_of_the_host_A": 0.6, "guest_Bader_charge_e": -0.23, "segregation_energy_eV": 0.1}}, {"form": "in place of Si, 2.4 Å from the plane", "such_places_per_nm2": 1.17, "r²SCAN": {"site_without_the_guest": {"neighbours": "4 Co at a mean 2.31 Å, 6 Si at a mean 2.66 Å and 1 Ti at a mean 2.87 Å", "Voronoi_volume_A3": 13.0}, "guest_to_neighbours_A": {"Co": [2.27, 2.32, 2.32, 2.32], "Si": [2.67, 2.67, 2.67, 2.82, 2.82, 2.82], "Ti": [2.9]}, "guest_Voronoi_volume_A3": 13.7, "largest_move_of_the_host_A": 0.13, "segregation_energy_eV": 0.17}}], "cohesion": {"method": "The cell is parted between its two materials by 13 Å of vacuum, with a dipole correction, and relaxed. The change in the work of separation is the guest's energy on the faces less that in its lowest form at the interface (Rice and Wang's measure), so a positive one strengthens it and a negative one embrittles it. This is ideal brittle parting, with no plasticity, and it matters only as far as the guest gathers there. r²SCAN relaxed 2 of the potential's forms on the faces. The two materials stay joined at the cell's second interface.", "lab_check": "This sort missed its lab check, of the sign of a guest's effect on adhesion. With the guest in the lowest form that counted on either face, r²SCAN (in some cases r²SCAN+rVV10) had the right sign in 12 of 13 cases where it lowers a measured adhesion, and in 6 of 11 where it raises one (3 of 11 before we found values on oxides' faces unsound, and stopped counting them). With the guest kept on the wire's face those were 9 of 13 and 9 of 11. Most of the measurements are loose, and a bare face can be far more reactive than a real one.", "doubts": ["Some of these results are doubtful; see the notes after them."], "with_the_guest_on_the_face_of_the_wire": {"form": "in place of Si, 0.2 Å beyond the outermost plane of the face of CoSi2", "r²SCAN": {"site_without_the_guest": {"neighbours": "3 Co at a mean 2.27 Å and 3 Si at a mean 2.59 Å"}, "guest_to_neighbours_A": {"Co": [2.33, 2.33, 2.33], "Si": [2.75, 2.75, 2.75]}, "largest_move_of_the_host_A": 0.03, "guest_Bader_charge_e": -0.15, "change_in_work_function_eV": -0.06, "segregation_energy_eV": -1.47}}, "with_the_guest_on_the_face_of_the_other_material": {"form": "1.4 Å beyond the outermost plane of the face of Ti, with one Si site left empty on the other face", "r²SCAN": {"site_without_the_guest": {"neighbours": "3 Co at a mean 2.27 Å and 3 Si at a mean 2.59 Å"}, "guest_to_neighbours_A": {"Ti": [2.61, 2.65, 2.65, 2.73, 2.83, 2.91]}, "largest_move_of_the_host_A": 1.79, "guest_Bader_charge_e": -1.54, "change_in_work_function_eV": 0.03}}, "notes_on_the_results": {"doubts": ["In r²SCAN, PBEsol and RPBE, on the faces, the cell without the guest is magnetic, and the guest can change its moments.", "The clean CoSi2 parts more easily within itself, so this isn't where the joint would break, and its own atoms may also gain by staying on the other face."]}}, "structure": {"about": "The lowest form at the interface, relaxed in r²SCAN, in Å, from the guest outwards. The interface is normal to z.", "cell": [[9.396, 3.255, 0.0], [-7.517, 6.51, 0.0], [0.0, 0.0, 24.549]], "atoms": "As 0.00 0.00 0.00; Co 1.80 0.97 -1.05; Co -0.12 -2.20 -0.84; Co -2.04 0.91 -0.75; Ti -2.12 -1.04 1.05; Ti 0.34 -1.84 1.85; Ti 1.77 0.97 1.70; Ti -1.12 1.36 1.97; Si -0.12 2.10 -1.74; Si 1.87 -1.22 -1.76; Si -2.03 -1.21 -1.73; Si -1.82 3.03 -0.11; Si 1.81 3.05 -0.24; Si 3.60 -0.10 -0.23; Si 1.84 -3.13 -0.18; Si -1.98 0.97 -3.14; Ti 2.94 -1.62 1.86; Si 1.79 0.99 -3.30; Si -1.97 -3.35 -0.13; Si -0.09 -2.24 -3.19; Ti 0.19 3.58 1.76; Si -4.07 -0.15 -0.15; Ti -1.47 -0.44 3.87; Ti 1.22 -0.66 4.02; Co -0.04 4.26 -0.84; Co -0.11 2.07 -3.98; Co 3.79 -2.31 -0.78; Co 1.81 -1.21 -3.99; Ti -1.75 -3.29 2.62; Ti 0.13 -4.46 0.93; Si 3.67 2.10 -1.73; Ti -3.90 2.08 1.20; Co -3.87 -2.31 -0.84; Co -1.97 -1.17 -3.98; Ti 0.68 2.09 4.06; Si -3.83 2.06 -1.68; Si -0.10 -4.38 -1.73; Si -0.08 -0.10 -4.76; Ti 4.82 1.13 1.75; Si -0.08 4.25 -3.19; Ti 3.25 1.31 4.00; Si 3.71 -2.28 -3.16; Ti -2.64 2.96 3.66; Ti -3.96 0.55 3.70; Si -3.86 -2.27 -3.19; Ti 2.10 -3.56 3.63; Ti -0.81 -2.85 4.90; Ti 5.51 -1.32 1.13; Co 3.68 2.10 -3.98; Co -3.84 2.07 -3.94; Co -5.76 1.10 -0.81; Co -0.09 -4.42 -3.97; Ti -3.47 -2.15 4.33; Si 5.58 -1.19 -1.70; Si 1.78 3.17 -4.75; Si 3.68 -0.09 -4.75; Si -1.98 3.16 -4.74; Ti 4.52 -0.98 3.91; Si 1.80 -3.37 -4.74; Si -3.84 -0.08 -4.74; Si -1.97 -3.34 -4.75; Ti -1.21 1.57 5.88; Ti -6.00 0.02 1.91; Si -0.09 2.07 -6.28; Si -5.73 1.01 -3.17; Si 1.79 -1.18 -6.29; Si -1.96 -1.18 -6.28; Ti 1.84 0.96 6.35; Ti -0.08 -1.00 6.61; Ti 2.77 -1.72 5.94; Co 5.56 -1.18 -3.97; Co -0.08 -0.09 -7.05; Ti -3.01 -0.58 6.40; Ti 0.90 -3.73 6.46; Si 3.67 2.08 -6.29; Ti -3.90 2.15 6.12; Si -3.85 2.08 -6.26; Ti 0.87 3.74 6.61; Si -0.09 -4.44 -6.27; Co 1.78 3.16 -7.05; Co 3.67 -0.09 -7.05; Co -1.98 3.17 -7.03; Co 1.79 -3.36 -7.04; Co -3.84 -0.09 -7.04; Co -1.97 -3.35 -7.04; Si 1.79 1.00 -7.84; Si -1.97 1.00 -7.81; Ti 4.59 0.50 6.67; Si -0.09 -2.27 -7.80; Ti -5.77 -0.02 5.92; Ti -1.99 -3.36 7.44; Ti -7.37 1.19 3.87; Si 5.55 -1.17 -6.28; Ti 7.01 -1.95 4.32; Ti 0.37 1.61 8.60; Ti 1.96 -0.54 8.60; Ti 5.60 -2.35 6.47; Si -0.10 4.25 -7.80; Si 3.66 -2.26 -7.81; Si -3.85 -2.25 -7.80; Ti -1.80 -0.41 8.79; Ti -2.24 2.20 8.45; Ti 3.02 1.92 8.60; Si -0.09 -0.09 -9.35; Ti 2.75 -3.09 8.45; Ti -4.56 0.62 8.45; Ti -0.10 -2.35 9.40; Si -5.73 0.99 -7.81; Si 1.79 3.16 -9.35; Si 3.66 -0.09 -9.35; Si -1.98 3.16 -9.33; Si 1.80 -3.36 -9.33; Si -3.85 -0.08 -9.33; Si -1.97 -3.35 -9.34; Ti 4.79 -1.40 8.79; Ti -0.17 4.30 9.40; Co -0.07 -2.27 -10.10; Co -1.97 1.00 -10.11; Ti -3.78 -2.22 9.40; Co 1.79 1.00 -10.18; Si -0.02 -0.05 10.68; Co -0.11 4.24 -10.10; Co 3.66 -2.26 -10.11; Co -3.85 -2.24 -10.10; Si -1.95 -1.17 -10.86; Si -0.11 2.08 -10.91; Si 1.79 -1.19 -10.91; Si 1.77 3.08 10.68; Si 3.59 -0.04 10.68; Si -3.70 -0.05 10.74; Ti -7.04 1.55 8.79; Si -2.08 3.28 10.74; Si 1.74 -3.49 10.74; Si -1.98 -3.34 10.77; Co -0.18 2.11 11.26; Co 1.80 -1.27 11.26; Co -1.88 -1.20 11.37; Co -5.73 0.99 -10.11; Si 3.67 2.09 -10.91; Si -0.10 -4.45 -10.86; Si -3.85 2.08 -10.91; Co 3.73 2.14 11.26; Co -3.86 2.08 11.28; Co -0.17 -4.50 11.37; Si 5.53 -1.16 -10.86; Si 1.78 1.00 12.11; Si -1.97 0.99 12.18; Si -0.06 -2.31 12.21; Co 5.52 -1.07 11.37; Si 3.66 -2.25 12.18; Si -0.16 4.24 12.21; Si -3.83 -2.20 12.21; Si -5.74 0.99 12.18"}, "notes_on_the_results": {"doubts": ["In r²SCAN, at the interface, the cell without the guest is magnetic, which may be an artefact."]}, "run_times": ["relaxations with the learned potential PET-MAD, which propose the guest's sites, 3 runs (96 to 153 atoms): 84 to 350 s each on 16 vCPUs (AMD EPYC).", "r²SCAN relaxation, 17 runs (96 to 153 atoms): 70 to 1,690 s each on 8 vCPUs (AMD EPYC, Intel Xeon).", "r²SCAN single point, with a search for lower electronic states, in the DFT code, 2 runs (96 atoms): 477 to 1,445 s each on 8 vCPUs (AMD EPYC, Intel Xeon).", "PBEsol stresses of the perfect crystal, for its lattice, in the DFT code (3 atoms): 6 s on 16 vCPUs (AMD EPYC).", "PBEsol single point, with a search for lower electronic states, in the DFT code, 2 runs (96 atoms): 176 to 616 s each on 8 vCPUs (AMD EPYC, Intel Xeon).", "RPBE stresses of the perfect crystal, for its lattice, in the DFT code (3 atoms): 6 s on 16 vCPUs (AMD EPYC).", "RPBE single point, with a search for lower electronic states, in the DFT code, 2 runs (96 atoms): 163 to 253 s each on 8 vCPUs (AMD EPYC).", "r²SCAN single point, with a search for lower electronic states, in the DFT code (153 atoms): 7,226 s on 16 vCPUs (AMD EPYC).", "r²SCAN single point, with a search for lower electronic states, in the DFT code, 8 runs (153 atoms): 56 to 242 s each on one H100.", "PBEsol single point, with a search for lower electronic states, in the DFT code, 3 runs (153 atoms): 19 to 41 s each on one H100.", "PBEsol single point, with a search for lower electronic states, in the DFT code, 2 runs (153 atoms): 17 to 31 s each on one H200.", "RPBE single point, with a search for lower electronic states, in the DFT code, 3 runs (153 atoms): 32 to 39 s each on one H100.", "RPBE single point, with a search for lower electronic states, in the DFT code, 2 runs (153 atoms): 24 to 29 s each on one H200.", "r²SCAN relaxation (153 atoms): 25 s on one H200.", "r²SCAN relaxation, 3 runs (153 atoms): 33 to 177 s each on one H100.", "r²SCAN single point, with a search for lower electronic states, in the DFT code (153 atoms): 63 s on one H200."]}